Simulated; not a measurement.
{"formula": "Ca2Ga3Si", "space_group": "Cm", "property": "orbital make-up of the electronic states", "method": {"name": "r²SCAN, with Löwdin's projections of the states", "program": "our DFT code", "known_error": "In our tests on 61 crystals, our DFT code and VASP agreed within 0.05 eV on a centre and 1 point on a share nine times in ten, but another choice of orbitals often changes a share by 10 to 60% of itself, and typically moves a centre by 0.1 eV, or by 0.3 for an early metal's d and 0.7 for a metal's p."}, "notes": ["Our DFT code projects the states on free atoms' orbitals, made orthogonal by Löwdin's method, and our own script averages over energy, so counts and shares are approximate.", "A shell's centre is the mean energy of the middle 80% of its filled states, over all its element's atoms, and its marks are the means around their 10% and 90% points. Its count includes its share of the bonds, so a formally empty shell has one too.", "Energies are from the Fermi level, and states are counted down to −17 eV. A shell may have gaps between its marks, so its centre is a mean and needn't be a level. Weight in a distant band can pull a mark far out, and the centre too.", "Densities of states are of both spins, and are converged to about 5%, except beside narrow peaks and in dips. Those at the Fermi level are averaged over about 0.1 eV, so beside a steep edge they take in its tail.", "The rest of the states lies in shells that aren't named, such as most elements' outer s, or in no orbital, as between the atoms. Most metals' empty p shells aren't projected on, so their neighbours' counts and shares take in part of that weight.", "The empty d shell of Ca is projected on for the shares, and not for the counts.", "The d shell of Ca is wide enough to take in part of the neighbours' states, so its weight at the Fermi level can be too high."], "values": {"filled_shells": {"Ga 4s": {"electrons_per_atom": 1.2, "centre_eV": -6.52, "lower_mark_eV": -9.8, "upper_mark_eV": -1.9}, "Ga 4p": {"electrons_per_atom": 2.5, "centre_eV": -3.15, "lower_mark_eV": -7.9, "upper_mark_eV": -0.7}, "Si 3p": {"electrons_per_atom": 3.2, "centre_eV": -3.22, "lower_mark_eV": -6.9, "upper_mark_eV": -0.9}}, "states_at_the_fermi_level_per_eV_per_atom": 0.34, "mean_states_per_eV_per_atom_in_ranges_from_the_fermi_level": {"−1.5 to 0 eV": 0.36, "−0.3 to 0 eV": 0.34, "0 to 0.3 eV": 0.34, "0 to 1.5 eV": 0.42}, "shares_at_the_fermi_level_percent": {"Ca 3d": 34, "Ga 4p": 34, "Si 3p": 12, "Ga 4s": 10, "the rest": 10}, "states_at_the_fermi_level_per_eV_per_atom_of_its_element": {"Ca 3d": 0.35, "Ga 4s": 0.067, "Ga 4p": 0.23, "Si 3p": 0.24}}, "structure": {"cell": {"a": 10.808, "b": 4.27, "c": 7.074, "beta": 130.17}, "sites": [["Ca", "2a", 0, 0, 0], ["Ca", "2a", 0.1255, 0, 0.6194], ["Ga", "2a", 0.3903, 0, 0.2201], ["Ga", "2a", 0.7184, 0, 0.0158], ["Ga", "2a", 0.7322, 0, 0.4029], ["Si", "2a", 0.4104, 0, 0.609]], "relaxed_in": "r²SCAN", "starting_structure": "a calculated one from the Alexandria database"}, "ground_state": {"method": "r²SCAN", "program": "our DFT code", "energy_above_hull_meV_per_atom": 89, "magnetic_order": "none"}, "notes_on_the_results": {"notes": ["Within 1.5 eV of the Fermi level the density of states, per eV and atom and averaged over about 0.1 eV, is highest (0.52) at the upper end of that range. Within 1.5 eV of the Fermi level it is lowest (0.32) at −1.00 eV.", "The remaining notes are on the crystal's structure and ground state.", "Another structure of this formula, one from Alexandria in space group Pmm2, lies 89 meV per atom below the crystal."]}, "run_times": {"this_property": ["Our DFT code, r²SCAN single point with density of states, 2 runs (6 atoms, 9×9×9 k-mesh, 17×17×17 k-mesh for the density of states): 48 s to 2.4 min each on 16 vCPUs.", "Of these, the runs added for the analysis of the shells (methods run: r²SCAN) used 39 vCPU-minutes.", "Of these, the runs added for the analysis of the Fermi level (methods run: r²SCAN) used 13 vCPU-minutes.", "A calculation may also rest on runs that weren't added for it."]}}